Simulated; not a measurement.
{"title": "On Mo(110) with an adatom, one Mo atom takes 3 acac", "sort": "ligands on a metal's adatom", "process": "A model of a step in thermal atomic layer etching. Materials and reagents are varied systematically, so this pair needn't be a known or workable etch.", "surface": "Mo(110) with an adatom. The reacting atom is the added Mo. It starts with 4 Mo as neighbours.", "notation": "Each energy is that of its equation's right side less the left, so it's negative where energy is released. What isn't in square brackets is a gas. acac is acetylacetonate.", "series": [{"series": "On metals with an adatom, a metal atom takes 3 acac", "what_changes": "the surface", "here": "Mo(110) with an adatom"}, {"series": "On Mo(110) with an adatom, one Mo atom takes 3 of an anionic ligand", "what_changes": "the ligand", "here": "acac"}, {"series": "On Mo(110) with an adatom, one Mo atom takes one acac after another", "what_changes": "their number", "here": 3}], "method": {"slab": "The slab was cut from the crystal at r²SCAN+rVV10's lattice, with 3 atomic layers, of which the lowest is held at the bulk's places. One further atom sits where the crystal would go on. For this record DFT relaxed all but the 25 held atoms of the slab's 76 (Mo₇₆), in a periodic cell of 15.72 by 13.61 Å at 55° (1.75 nm²) that is 25 Å high.", "dft": "Plane-wave PAW DFT in our DFT code, with a cutoff of 570 eV (around which the plane waves fade out), a 3×3 mesh of k-points centred on Γ, Gaussian smearing of 0.1 eV and a dipole correction. Each gas is one molecule in a box, at the same cutoff. Structures were converged on r²SCAN+rVV10's own forces, to 0.03 eV/Å unless a doubt says otherwise, by our optimiser, in which a learned potential only chooses the next point. Each energy is then a single point with a search for lower electronic states, magnetic ones included. The values in rev-vdW-DF2 and RPBE are such single points on r²SCAN+rVV10's structures, and not those methods' own minima or saddles. RPBE has no dispersion term, so can put a state that dispersion binds, as it does a large adsorbed molecule, far too high.", "search": "Each changed surface was searched with the potential PET-MAD-S 1.6, learned from r²SCAN without spin, with D3(BJ) added, in 144 to 336 relaxations from random starts, short hot dynamics and ligands placed anew. The lowest forms were then annealed and ranked again by a second learned potential, for further starts. Only forms in which every ligand is whole and bonded to the reacting atom, and no other metal atom has moved by over 1.6 Å, were counted. Each ligand also had to be no more than 0.3 Å further from the adatom than from the terrace. Molecules' shapes and spins were searched with the learned potential OrbMol-v2. DFT relaxed the lowest one or few of each, and its own lowest is given. A lower form may exist.", "crystal": "The bulk crystal is Mo in the space group Im-3m, relaxed in r²SCAN+rVV10, with a 21×21×21 mesh of k-points."}, "known_errors": ["This sort of step hasn't been checked against measurements on surfaces.", "A search with twice the effort and another seed led DFT to a form of one of the changed surfaces over 0.1 eV lower in 11 of 46 repeated cases (by up to 1.33 eV). Those repeats were made without any deeper search. On halides, slabs with 1.5 to 2.1 times the atoms changed 12 cases' energies by 0.076 eV on average (2.1% of their mean size), and by at most 0.22. VASP, on the same structures and where it found the same total moments, changed 26 cases' energies by 0.035 eV on average (1.3% of their mean size), and by at most 0.18. A finer k-mesh changed 24 cases' energies by 0.007 eV on average (0.2% of their mean size), and by at most 0.08.", "Molecules and crystals passed our check of the changes between like cases, against measured or tabulated enthalpies, which include the vibrations that these energies lack. r²SCAN+rVV10's mean errors, with their shares of the enthalpies' mean size, were 0.17 eV (5%) for 19 sublimations of halides, 0.10 eV (9%) for 13 gaseous dimers and adducts, 0.31 eV (33%) for 9 gas reactions that each exchange two to four F for Cl (half of it from InF₃ alone) and 0.33 eV (35%) for 4 reactions that form gaseous acetylacetonates. In the first two groups its values mostly lie above the enthalpies. On r²SCAN+rVV10's structures the four shares were 4, 8, 50 and 52% in HSE06-D3(BJ); 11, 10, 39 and 46% in rev-vdW-DF2; 43, 42, 41 and 53% in RPBE; 4, 5, 35 and 24% in ωB97M-V.", "Energies are electronic ones, extrapolated to no smearing, with no zero-point, thermal or entropy terms and no spin–orbit coupling. They hold for this slab and coverage, and the slab's size wasn't varied for this case.", "These are differences between minima. No barrier was calculated, nor any decomposition of the ligands, and each gas is the one written molecule, though some would condense or form larger ones."], "values": [{"quantity": "energy to take up the last ligand from its acid", "definition": "[the surface with 2 acac on its Mo atom] + Hacac → [the surface with 3 acac on its Mo atom] + 0.5 H₂", "eV": {"r²SCAN+rVV10": -2.16, "rev-vdW-DF2": -1.89, "RPBE": -0.69}, "agreement": "The 2 methods with dispersion agree on the sign, and span 0.27 eV, or 13% of r²SCAN+rVV10's value. RPBE, without dispersion, has the same sign as r²SCAN+rVV10."}, {"quantity": "energy for the atom to leave with its ligands", "definition": "[the surface with 3 acac on its Mo atom] → [the surface without its Mo atom] + Mo(acac)₃", "eV": {"r²SCAN+rVV10": 7.63, "rev-vdW-DF2": 7.13, "RPBE": 2.25}, "agreement": "The 2 methods with dispersion agree on the sign, and span 0.50 eV, or 7% of r²SCAN+rVV10's value. RPBE, without dispersion, has the same sign as r²SCAN+rVV10."}, {"quantity": "energy of the whole removal from this site", "definition": "[the starting surface] + 3 Hacac → [the surface without its Mo atom] + Mo(acac)₃ + 1.5 H₂", "eV": {"r²SCAN+rVV10": -1.86, "rev-vdW-DF2": -1.22, "RPBE": -0.82}, "agreement": "The 2 methods with dispersion agree on the sign, and span 0.64 eV, or 34% of r²SCAN+rVV10's value. RPBE, without dispersion, has the same sign as r²SCAN+rVV10."}, {"quantity": "energy of the whole removal from the bulk crystal", "definition": "[one Mo atom's share of the bulk crystal] + 3 Hacac → Mo(acac)₃ + 1.5 H₂", "eV": {"r²SCAN+rVV10": -0.93, "rev-vdW-DF2": -0.34, "RPBE": -0.05}, "agreement": "The 2 methods with dispersion agree on the sign, and span 0.59 eV, or 63% of r²SCAN+rVV10's value. RPBE, without dispersion, has the same sign as r²SCAN+rVV10."}], "notes": ["In the search for the surface with 2 acac on its Mo atom, the learned potential met a form 0.60 eV below its own lowest, in which a ligand broke up or bonded to another atom than a metal's, and which DFT didn't calculate. That form was passed over, so the state may be metastable.", "In the surface with 2 acac on its Mo atom one acac has a Bader charge of -1.8, so the surface has reduced it, and it's no longer a plain singly charged anion.", "In the search for the surface with 3 acac on its Mo atom, the learned potential met a form 1.75 eV below its own lowest, in which a ligand broke up or bonded to another atom than a metal's, and which DFT didn't calculate. That form was passed over, so the state may be metastable.", "In the surface with 3 acac on its Mo atom one acac has a Bader charge of -1.8, so the surface has reduced it, and it's no longer a plain singly charged anion."], "states": {"about": "All of these are r²SCAN+rVV10's, unless a key names another method. An atom's number is its place in the cell, and a bonded neighbour is any atom within about 1.3 times the sum of the covalent radii. Atoms' moments are Hirshfeld's. Where a molecule has no bound empty level, its LUMO is a state of its box. A d band's centre is taken from 10 eV below the Fermi level to 5 eV above. The dipole is the whole cell's, and is positive where its positive end is on top. Numbers differ from state to state. Positions are those of the reacting atom, its ligands and their bonded neighbours, or of the atoms around a vacancy, with the vacuum along +z.", "each": [{"state": "the starting surface", "formula": "Mo₇₆", "bonded_neighbours_Å": {"Mo76": "Mo63 2.39, Mo64 2.39, Mo68 2.76, Mo59 2.76"}, "bonds_that_tie_it_to_the_surface_Å": {"Mo76": [2.39, 2.39, 2.76, 2.76]}, "bader_charges_e": {"Mo76": -0.08}, "work_function_eV": 4.55, "d_band_centres_from_the_fermi_level_eV": {"Mo76": -0.06}, "dipole_e_Å": 0.25, "positions_Å": "Mo59 11.00 2.27 10.39; Mo63 9.42 4.45 10.30; Mo64 12.59 4.45 10.30; Mo68 11.00 6.63 10.39; Mo76 11.00 4.45 12.09"}, {"state": "the surface with 2 acac on its Mo atom", "formula": "Mo₇₆C₁₀H₁₄O₄", "other_starts_relaxed_by_dft_lie_higher_by_eV": [0.0, 0.0], "bonded_neighbours_Å": {"Mo76": "O91 2.08, O77 2.08, O97 2.10, O83 2.10, Mo63 2.55, Mo64 2.55, Mo59 2.95, Mo68 2.95"}, "bonds_that_tie_it_to_the_surface_Å": {"Mo76": [2.55, 2.55, 2.95, 2.95]}, "ligands'_bonds_to_metal_atoms_Å": ["acac: O77–Mo63 2.12, O77–Mo76 2.08, C78–Mo58 2.45, C80–Mo58 2.23, O83–Mo59 2.14, O83–Mo76 2.10", "acac: O91–Mo64 2.12, O91–Mo76 2.08, C92–Mo69 2.45, C94–Mo69 2.23, O97–Mo68 2.14, O97–Mo76 2.10"], "rise_from_its_starting_place_Å": 0.19, "bader_charges_e": {"Mo76": 1.22, "O77": -1.17, "O83": -1.16, "O91": -1.17, "O97": -1.16, "sum over the ligands": -3.66}, "moments_muB": {"cell": 0.84, "Mo76": 0.89, "O77": 0.03, "O83": 0.02, "O91": 0.03, "O97": 0.02}, "work_function_eV": 3.55, "d_band_centres_from_the_fermi_level_eV": {"Mo76": -0.41}, "dipole_e_Å": 1.2}, {"state": "the surface with 3 acac on its Mo atom", "formula": "Mo₇₆C₁₅H₂₁O₆", "other_starts_relaxed_by_dft_lie_higher_by_eV": [0.0, 0.0], "bonded_neighbours_Å": {"Mo76": "O91 2.07, O97 2.08, O111 2.09, O77 2.11, O83 2.12, Mo64 2.60, Mo63 2.62, Mo68 2.88, Mo59 3.07"}, "bonds_that_tie_it_to_the_surface_Å": {"Mo76": [2.6, 2.62, 2.88, 3.07]}, "ligands'_bonds_to_metal_atoms_Å": ["acac: O77–Mo76 2.11, O83–Mo59 2.21, O83–Mo76 2.12", "acac: O91–Mo64 2.13, O91–Mo76 2.07, C92–Mo69 2.44, C94–Mo69 2.23, C95–Mo73 2.53, O97–Mo68 2.13, O97–Mo76 2.08, H103–Mo73 2.02", "acac: O105–Mo58 2.00, C106–Mo62 2.49, C108–Mo62 2.23, C109–Mo67 2.50, O111–Mo63 2.09, O111–Mo76 2.09, H117–Mo67 2.01"], "rise_from_its_starting_place_Å": 0.27, "bader_charges_e": {"Mo76": 1.49, "O77": -1.22, "O83": -1.24, "O91": -1.17, "O97": -1.15, "O105": -1.14, "O111": -1.17, "sum over the ligands": -4.23}, "moments_muB": {"cell": 0.87, "Mo76": 0.88, "O77": 0.01, "O83": 0.01, "O91": 0.03, "O97": 0.03, "O105": 0.0, "O111": 0.03}, "work_function_eV": 3.24, "d_band_centres_from_the_fermi_level_eV": {"Mo76": -0.21}, "dipole_e_Å": 1.49, "positions_Å": "Mo57 4.69 2.22 10.33; Mo58 7.81 2.16 10.41; Mo59 10.99 2.22 10.41; Mo62 6.26 4.47 10.40; Mo63 9.40 4.45 10.34; Mo64 12.63 4.39 10.29; Mo65 15.75 4.46 10.32; Mo67 7.84 6.70 10.35; Mo68 11.00 6.65 10.36; Mo69 14.18 6.70 10.42; Mo73 12.57 8.88 10.37; Mo76 11.07 4.58 12.36; O77 11.03 4.66 14.47; C78 10.66 3.74 15.27; C79 10.61 4.15 16.72; C80 10.33 2.43 14.91; C81 10.40 1.86 13.65; C82 10.01 0.45 13.43; O83 10.84 2.49 12.60; H84 11.59 4.49 17.03; H85 10.28 3.34 17.37; H86 9.93 5.00 16.82; H87 9.99 1.78 15.71; H88 9.71 -0.05 14.36; H89 10.82 -0.11 12.95; H90 9.14 0.44 12.75; O91 13.11 4.30 12.36; C92 14.12 5.25 12.39; C93 15.38 4.68 12.98; C94 13.83 6.63 12.63; C95 12.58 7.32 12.35; C96 12.49 8.70 12.94; O97 11.35 6.64 12.46; H98 16.10 5.45 13.24; H99 15.91 3.90 12.35; H100 15.11 4.09 13.86; H101 14.58 7.19 13.17; H102 11.62 8.75 13.60; H103 12.28 9.59 12.24; H104 13.40 8.98 13.46; O105 7.52 2.21 12.38; C106 6.44 3.03 12.43; C107 5.20 2.39 12.99; C108 6.59 4.45 12.61; C109 7.81 5.19 12.35; C110 7.90 6.58 12.90; O111 8.98 4.46 12.39; H112 5.48 1.80 13.87; H113 4.72 1.60 12.34; H114 4.44 3.12 13.26; H115 5.79 4.97 13.12; H116 7.00 6.86 13.44; H117 8.08 7.46 12.18; H118 8.78 6.64 13.55"}, {"state": "Hacac", "formula": "C₅H₈O₂", "bonded_neighbours_Å": {"H1": "O8 1.03"}, "bader_charges_e": {"H1": 0.65, "O8": -1.2}}, {"state": "H₂", "formula": "H₂", "bonded_neighbours_Å": {"H1": "H2 0.74"}, "bader_charges_e": {"H1": 0.0, "H2": 0.0}}, {"state": "the surface without its Mo atom", "formula": "Mo₇₅", "work_function_eV": 4.85, "dipole_e_Å": 0.0}, {"state": "Mo(acac)₃", "formula": "MoC₁₅H₂₁O₆", "other_starts_relaxed_by_dft_lie_higher_by_eV": [0.0], "bonded_neighbours_Å": {"Mo1": "O36 2.06, O22 2.06, O30 2.06, O16 2.06, O2 2.06, O8 2.06"}, "bader_charges_e": {"Mo1": 2.15, "O2": -1.22, "O8": -1.22, "O16": -1.22, "O22": -1.22, "O30": -1.22, "O36": -1.22}, "moments_muB": {"molecule": 3.0, "Mo1": 2.22}, "homo_lumo_gap_eV": {"r²SCAN+rVV10": 1.34}, "positions_Å": "Mo1 10.38 10.68 10.27; O2 11.15 12.58 10.49; C3 10.91 13.61 9.78; C4 11.62 14.86 10.20; C5 10.05 13.64 8.67; C6 9.33 12.56 8.16; C7 8.46 12.74 6.95; O8 9.33 11.38 8.64; H9 11.36 15.09 11.24; H10 11.38 15.71 9.57; H11 12.70 14.69 10.18; H12 9.95 14.59 8.16; H13 8.79 12.06 6.17; H14 8.47 13.77 6.58; H15 7.43 12.46 7.20; O16 11.48 10.01 11.89; C17 12.65 9.51 11.88; C18 13.18 9.11 13.23; C19 13.44 9.31 10.74; C20 13.08 9.64 9.42; C21 14.04 9.36 8.30; O22 11.98 10.17 9.07; H23 12.49 8.40 13.69; H24 13.20 9.99 13.87; H25 14.17 8.67 13.17; H26 14.41 8.87 10.89; H27 14.97 8.91 8.65; H28 14.25 10.29 7.78; H29 13.56 8.69 7.58; O30 9.57 8.80 10.05; C31 8.50 8.35 10.57; C32 8.17 6.93 10.21; C33 7.65 9.07 11.43; C34 7.83 10.39 11.84; C35 6.83 11.02 12.77; O36 8.80 11.15 11.50; H37 7.25 6.59 10.67; H38 8.99 6.28 10.51; H39 8.08 6.85 9.12; H40 6.77 8.55 11.80; H41 7.34 11.34 13.68; H42 6.02 10.35 13.03; H43 6.42 11.92 12.30"}]}, "run_times": ["r²SCAN+rVV10 relaxation in our DFT code, with the learned potential PET-MAD choosing the steps, 7 runs (76 to 118 atoms): 625 to 2,435 s each on 32 vCPUs (AMD EPYC, Intel Xeon).", "r²SCAN+rVV10 single point in our DFT code, with a search for lower electronic states, 7 runs (76 to 118 atoms): 680 to 1,519 s each on 32 vCPUs (AMD EPYC, Intel Xeon).", "rev-vdW-DF2 single point in our DFT code, with a search for lower electronic states, 2 runs (75 to 76 atoms): 564 to 715 s each on 16 vCPUs (AMD EPYC).", "RPBE single point in our DFT code, with a search for lower electronic states, 2 runs (75 to 76 atoms): 452 to 505 s each on 16 vCPUs (AMD EPYC, Intel Xeon).", "search for low forms with the learned potential PET-MAD and D3(BJ), 4 runs (75 to 118 atoms): 1,471 to 5,834 s each on 16 vCPUs (AMD EPYC).", "anneals by molecular dynamics, and relaxations with a learned potential, and not DFT, 3 runs (75 to 118 atoms): 107 to 127 s each on one shared H100.", "rev-vdW-DF2 single point in our DFT code, with a search for lower electronic states, 2 runs (104 to 118 atoms): 242 to 310 s each on 32 vCPUs (AMD EPYC).", "RPBE single point in our DFT code, with a search for lower electronic states, 2 runs (104 to 118 atoms): 212 to 347 s each on 32 vCPUs (AMD EPYC).", "search for a molecule's low forms with the learned potential OrbMol-v2, 3 runs (2 to 43 atoms): 16 to 893 s each on 8 vCPUs (AMD EPYC).", "r²SCAN+rVV10 relaxation of a molecule in our DFT code, with the learned potential OrbMol-v2 choosing the steps, 4 runs (2 to 43 atoms): 10 to 360 s each on 16 vCPUs (AMD EPYC).", "r²SCAN+rVV10 single point of a molecule in our DFT code, with a search for lower electronic states, 2 runs (2 to 15 atoms): 37 to 48 s each on 8 vCPUs (AMD EPYC).", "rev-vdW-DF2 single point of a molecule in our DFT code, with a search for lower electronic states, 2 runs (2 to 15 atoms): 16 to 30 s each on 8 vCPUs (AMD EPYC).", "RPBE single point of a molecule in our DFT code, with a search for lower electronic states, 2 runs (2 to 15 atoms): 8 to 18 s each on 8 vCPUs (AMD EPYC).", "r²SCAN+rVV10 relaxation in our DFT code, with the learned potential PET-MAD choosing the steps (75 atoms): 216 s on 16 vCPUs (AMD EPYC).", "r²SCAN+rVV10 single point in our DFT code, with a search for lower electronic states (75 atoms): 1,522 s on 16 vCPUs (Intel Xeon).", "r²SCAN+rVV10 single point of a molecule in our DFT code, with a search for lower electronic states, 2 runs (43 atoms): 250 to 439 s each on 16 vCPUs (Intel Xeon).", "rev-vdW-DF2 single point of a molecule in our DFT code, with a search for lower electronic states (43 atoms): 67 s on 16 vCPUs (AMD EPYC).", "RPBE single point of a molecule in our DFT code, with a search for lower electronic states (43 atoms): 80 s on 16 vCPUs (Intel Xeon).", "r²SCAN+rVV10 single point of the bulk crystal in our DFT code, with a search for lower electronic states (1 atoms): 14 s on 16 vCPUs (AMD EPYC).", "rev-vdW-DF2 single point of the bulk crystal in our DFT code, with a search for lower electronic states (1 atoms): 10 s on 16 vCPUs (AMD EPYC).", "RPBE single point of the bulk crystal in our DFT code, with a search for lower electronic states (1 atoms): 9 s on 16 vCPUs (AMD EPYC)."]}